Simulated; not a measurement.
{"formula": "IrPd5", "space_group": "Cmmm", "property": "electric field gradients and quadrupole couplings", "method": {"name": "r²SCAN", "program": "our DFT code", "known_error": "In our tests on 74 crystals, none a known magnet or with a U, 83 quadrupole couplings lay typically 10% from the measured ones, but small ones can be far off, and in four salts with nearly degenerate d orbitals Fe's Mössbauer splittings were mostly 1.6 to 3 times too large."}, "notes": ["The gradients are for atoms at rest. Vzz is the tensor's principal value of largest size. A coupling is the size of eQVzz/h, for the isotope's tabulated quadrupole moment Q (Stone, IAEA, INDC(NDS)-0833, 2021). A site's number counts its element's sites in the structure's order. The gradients are calculated with harder PAW data than usual, which can change the gradients at elements other than Ir by about a tenth.", "Spin–orbit coupling is left out, which can move the gradients at and beside Ir. In our tests it moved some heavy elements' by next to nothing, and Bi's in Bi₂Se₃ by over half.", "The gradient at Ir is less sure than the known error says. In our repeats of gradients over 0.3 × 10²¹ V/m² that passed our other checks, our DFT code's and VASP's sizes differed by over a quarter at 17 of 48 sites of Ni and 12 of 44 of Ir, against 4% of all others.", "The gradients are those of the magnetic state, whose order, uneven filling of the orbitals or slight distortion can give a site a gradient or an asymmetry that the structure's symmetry forbids. Where it makes a site's atoms differ, the largest is given. An NQR line leaves out the hyperfine field of that order, which would split it.", "The remaining notes are on the crystal's structure and ground state.", "The magnetic orders were compared without spin–orbit coupling, which is strong on Ir, and can change which is lowest."], "caution": "Some of these results are doubtful; see the notes after them.", "structure": {"cell": {"a": 3.913, "b": 11.666, "c": 3.886}, "sites": [["Ir", "2a", 0, 0, 0], ["Pd", "2c", 0.5, 0, 0.5], ["Pd", "4i", 0, 0.3355, 0], ["Pd", "4j", 0, 0.164, 0.5]], "relaxed_in": "r²SCAN", "starting_structure": "a guess, made by putting other elements into a known structure and scaling its cell"}, "values": {"sites": {"Pd1": {"Vzz_1e21_V_per_m2": -3.71, "asymmetry": 0.11, "isotope": "105Pd", "quadrupole_coupling_size_MHz": 59.2, "highest_NQR_line_MHz": 17.7}, "Pd2": {"Vzz_1e21_V_per_m2": -2.19, "asymmetry": 0.13, "isotope": "105Pd", "quadrupole_coupling_size_MHz": 35.0, "highest_NQR_line_MHz": 10.5}, "Pd3": {"Vzz_1e21_V_per_m2": -2.78, "asymmetry": 0.17, "isotope": "105Pd", "quadrupole_coupling_size_MHz": 44.4, "highest_NQR_line_MHz": 13.2}}}, "ground_state": {"method": "r²SCAN", "program": "our DFT code", "energy_above_hull_meV_per_atom": 100, "magnetic_order": "ferromagnetic", "kind_of_order_is_decided_in_this_method": false}, "notes_on_the_results": {"notes": ["At Ir, a coarser mesh of k-points changes the gradient by 21%.", "By Löwdin's projections, Ir's d orbitals hold 7.89 electrons, and dxy + dx²−y² − (dxz + dyz)/2 − dz² is 0.00, with z along the axis of Vzz. These counts move charge from anions to cations, so they compare only between sites with like neighbours, and to about 0.03 electron. A positive imbalance makes Vzz more positive, but uneven p orbitals, which aren't counted, often outweigh it.", "The gradient at Pd1, Pd2 and Pd3 is what is left of large parts that cancel. In our repeats of gradients over 0.3 × 10²¹ V/m² that passed our other checks, our DFT code's and VASP's sizes differed by over a quarter at 3 of 36 sites of Pd and 12 of 55 of Pt.", "At Pd1, Pd2 and Pd3, a coarser mesh of k-points may change the gradient by up to a quarter, or by 0.04 × 10²¹ V/m² where it is small.", "The remaining notes are on the crystal's structure and ground state.", "The magnetic order is undecided, since the lowest states are too close to rank with confidence. DFT often gives a metal weak moments that the real one lacks, so this one's may not be real.", "Spin–orbit coupling takes the ground state's largest spin moment from 0.62 to 0.22 μB."]}, "run_times": {"this_property": ["Our DFT code, r²SCAN single point with electric field gradients, 2 runs (6 atoms, spin-polarised, 800 eV cutoff): 1.8 min (2,112 k-points) and 3.9 min (4,500 k-points) on 16 vCPUs (AMD EPYC).", "Our DFT code, r²SCAN single point (6 atoms, 972 k-points, spin-polarised): 1.7 min on 4 vCPUs (AMD EPYC).", "Together these used 97 vCPU-minutes."]}}